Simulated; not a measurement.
{"formula": "GeAsS", "space_group": "Pnna", "property": "point defect", "of": {"defect": "Cl on S's site"}, "method": {"name": "DD-RSH-CAM supercell at one k-point, with the atoms held where r²SCAN+rVV10 left them after a search in PBEsol, and corrected for its size", "program": "VASP 6.6.1, with our DFT code for the band gap and the permittivities, and pydefect 0.10.1 for the correction", "known_error": "Seventeen donors' levels were 0.19 eV from measured ones on average, but the six deeper than 0.1 eV were 0.4 off and the worst 1.7."}, "notes": ["Charges from +1 to −1 were calculated, in a supercell of 48 atoms whose images lie 10.0 Å apart. There, at one mean-value k-point, away from Γ, VASP relaxed ten defect structures with PBEsol, and then, with r²SCAN+rVV10, the best at each charge that the defect held. A relaxation stops, often at its first step in the second functional, once it is predicted to gain under 4 meV more in the first or 8 meV in the second, and that gain is counted. One that runs out of steps may have up to 50 meV left. The size correction (after Kumagai and Oba) uses a static permittivity of 6.8 to 12.2 by axis.", "Only the nearest neighbours are listed, so longer bonds may be left out.", "The remaining notes are on the crystal's structure and ground state.", "The gap in r²SCAN+rVV10 is typically 20 to 30% too narrow, by our tests."], "values": {"host_band_gap_eV": 2.83, "stable_charges": [1, -1], "further_charges_may_be_stable": true, "transition_levels": [{"charges": "+1/-1", "above_valence_band_eV": 1.87, "below_conduction_band_eV": 0.95}]}, "structure": {"cell": {"a": 4.981, "b": 10.004, "c": 11.635}, "sites": [["Ge", "4c", 0.25, 0, 0.2373], ["Ge", "4d", 0.6909, 0.25, 0.25], ["As", "8e", 0.0814, 0.5897, 0.8751], ["S", "8e", 0.0743, 0.651, 0.3811]], "relaxed_in": "r²SCAN+rVV10", "starting_structure": "a guess, made by putting other elements into another crystal's structure, and relaxing or resizing it with learned potentials"}, "ground_state": {"method": "r²SCAN+rVV10", "program": "our DFT code", "energy_above_hull_meV_per_atom": 0, "magnetic_order": "none"}, "notes_on_the_results": {"notes": ["VASP then ran DD-RSH-CAM on three of the defect's structures and on the perfect cell, with the atoms held. Those are the states that were stable in r²SCAN or might become so, and the hybrid hasn't tested any other charge. The valence-band top is the perfect cell's highest level, moved by r²SCAN's step from its k-point to the true top, and the gap of 2.8 eV is DD-RSH-CAM's by our DFT code. DD-RSH-CAM's share of exact exchange falls from 100% at short range to 13% at long range, which is the inverse of the crystal's electronic permittivity, and is half way between at 0.4 Å.", "As the Fermi level rises through the gap, the defect's charge goes from +1 to −1. (+1/−1) lies 1.87 eV above the valence-band top and 0.95 eV below the conduction-band bottom. It takes more than one electron at once, but there the charge 0 lies 0.02 eV higher, so near that a negative U isn't shown.", "Counting from the valence-band top, the study from r²SCAN+rVV10's energies, in HSE06's gap of 2.6 eV, has (+1/−1) at 1.63 eV. That puts (+1/−1) 0.95 eV below HSE06's conduction-band bottom.", "At a charge of +1, it has 2 Ge at 2.32 to 2.44 Å, where S had 2 Ge at 2.24 Å. At a charge of −1, it has 1 Ge at 2.20 Å, where S had 2 Ge at 2.24 Å (of which 1 Ge is now 3.97 Å away), and one Ge atom has moved 1.7 Å away from the defect's site."]}, "run_times": {"this_property": ["Our DFT code, r²SCAN DFPT permittivity and Born charges with their ground state (24 atoms, 36 k-points, further k-points of its own for the field's response): 81 s on 16 vCPUs (AMD EPYC).", "Our DFT code, RPA@r²SCAN dielectric matrix at one q-point with its ground state (24 atoms, 2 k-points, 2,419 empty bands, 100 eV screening cutoff): 2.1 min on 16 vCPUs (AMD EPYC).", "Our DFT code, DD-RSH-CAM single point (24 atoms, 20 k-points): 3.3 min on 32 vCPUs (AMD EPYC).", "Our DFT code, DD-RSH-CAM's screened stand-in single point with band energies (24 atoms, 20 k-points, bands at 5 k-points): 4.4 min on 32 vCPUs (AMD EPYC).", "Our DFT code, r²SCAN single point (24 atoms, 16 k-points): 14 s on 4 vCPUs (AMD EPYC).", "Our DFT code, r²SCAN single point (24 atoms, 72 k-points): 11 s on 16 vCPUs (AMD EPYC).", "Our DFT code, r²SCAN single point with band energies, 3 runs (24 atoms, 16 k-points): from 9 s (bands at 20 k-points) to 19 s (bands at 53 k-points) on 16 vCPUs (AMD EPYC), summing to 42 s.", "Our DFT code, r²SCAN single point with band energies, 2 runs (24 atoms): 21 s (16 k-points, bands at 10 k-points) and 26 s (32 k-points, bands at 4 k-points) on 4 vCPUs (AMD EPYC).", "Our DFT code, HSE06 single point with band energies (24 atoms, 20 k-points, bands at 5 k-points): 3.6 min on 32 vCPUs (AMD EPYC).", "Our DFT code, r²SCAN DFPT Γ-point phonons, permittivity and Born charges with their ground state (24 atoms, 36 k-points, further k-points of its own for the field's response): 3.0 min on 16 vCPUs (AMD EPYC).", "pydefect, finite-size charge corrections, 11 runs: 2 to 3 s each on 4 vCPUs, summing to 26 s.", "Its runs, timed or not, include those on the perfect crystal, and the semilocal search for the defect's structures."]}}